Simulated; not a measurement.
{"formula": "SrZnGa", "space_group": "Imm2", "property": "optical response and colour of a metal", "method": {"name": "r²SCAN", "program": "dft", "known_error": "In our tests on 21 metals, its reflectance near 633 nm missed the measured one by 4 percentage points in the median, but by 19 to 28 in copper, TiN and AuAl₂, and in an earlier test by 38 in VN."}, "notes": ["The spectrum is that of independent particles, without local fields or spin–orbit coupling. The free electrons' damping isn't calculated, but taken as 0.1 eV. The transitions between bands are smeared by 0.1 eV, and their lifetimes, which would smooth peaks and dips, are left out.", "A reflectance is a flat surface's at normal incidence, and the colour is that of its mirror reflection in daylight. They and ε are means over polarisations. The film is free-standing and has that mean ε, and the sunlight is AM1.5G. The sphere is far smaller than the wavelength, and a value for a range is a mean over photon energy. The dip is the lowest clear local minimum from 390 to 750 nm, and its place is only rough.", "The lowest plasmon is taken as the first energy at which ε₁ rises through zero with an ε₂ under 2, or under 5 if that zero is sharp. The strongest peak of energy loss can lie far higher. Over 8 eV ε₁ often grazes zero, so the plasmon can be many eV wide, and another zero could have counted. Its energy hasn't been tested against measurement."], "structure": {"cell": {"a": 4.628, "b": 7.661, "c": 7.956}, "sites": [["Sr", "2a", 0, 0, 0], ["Sr", "2b", 0, 0.5, 0.0758], ["Zn", "4d", 0, 0.2067, 0.373], ["Ga", "4d", 0, 0.3101, 0.7068]], "relaxed_in": "r²SCAN", "starting_structure": "a calculated one from the Open Quantum Materials Database"}, "values": {"unscreened_plasma_energy_of_free_electrons_eV": 3.38, "least_unscreened_plasma_energy_over_polarisations_eV": 3.01, "polarisation_of_plasmon_and_onset": "along a", "lowest_plasmon_eV": 11.61, "interband_onset_eV": null, "reflectance_percent": {"450 nm": 53, "550 nm": 60, "633 nm": 59, "650 nm": 58}, "permittivity_at_633_nm": {"ε1": 0.79, "ε2": 27}, "dip_in_reflectance": {"wavelength_nm": 410, "reflectance_percent": 50}, "interband_ε2": {"0.5 eV": 17, "0.75 eV": 27, "1 eV": 45, "1.25 eV": 26, "1.5 eV": 20, "2 eV": 27, "3 eV": 12, "5 eV": 3.9}, "colour_CIELAB": {"L*": 82, "a*": -2, "b*": 6, "C*": 6}, "sunlight_absorbed_by_an_opaque_piece_percent": 43, "daylight_through_a_10_nm_film_percent": 21, "width_of_hyperbolic_range_eV": 0.0, "absorption_of_a_small_sphere_in_water_um2_per_um3": {"400 to 700 nm": 17, "700 to 1350 nm": 5.1}, "mean_interband_ε2_from_800_to_2500_nm": 28}, "ground_state": {"method": "r²SCAN", "program": "dft", "energy_above_hull_meV_per_atom": 0, "magnetic_order": "none"}, "notes_on_the_results": {"notes": ["The free electrons' plasma energy is 3.38 eV (3.7 along a, 3.0 along b and 3.4 along c). The plasmon is given for light polarised along a, where the crystal conducts best. That polarisation's ε₁ first rises through zero at 0.55 eV, but with an ε₂ of 28 that is too damped to count as a plasmon. The lowest zero that is sharp, or has little loss, is the plasmon at 11.61 eV.", "Up to 8 eV, the mean ε₂ of the transitions between bands has local peaks of 45 at 1.0 eV and 27 at 2.0 eV. For light polarised along a, the ε₂ of the transitions between bands is already over 1 at 0.3 eV, the lowest energy that is looked at, so no onset is given. A clear window, in which it stays under 1 just above the plasmon, is looked for only where the plasmon lies under 5 eV.", "At 633 nm, by axis, ε is −4.1 + 22i along a, 0.52 + 31i along b and 5.9 + 29i along c. Depending on the polarisation, it reflects 59% along a, 60% along b and 57% along c, a contrast of 3 points.", "The absorption of a small sphere of it in water has no strong, clear peak between 0.5 and 5 eV, but rises to 136 μm² per μm³ by 5 eV. The sphere's plasmon needs ε₁ near −3.5 and a small ε₂.", "From 1.03 eV to 2.08 eV, ε₁ is negative for one polarisation and positive for another. But to count as hyperbolic it has to be larger in size than ε₂ in both, and no such range is 0.05 eV wide. Within that stretch it comes nearest at 1.24 eV, where ε is −10 + 31i along a, 9.8 + 22i along b and −5.5 + 27i along c."]}, "run_times": {"this_property": ["r²SCAN single point with independent-particle optics (6 atoms, 500 k-points, 50 empty bands, k·p interpolation between the k-points): 15 min on 4 vCPUs (AMD EPYC)."]}}